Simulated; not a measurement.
{"property": "adsorption energy", "adsorbate": "TaF5", "adsorbate_name": "tantalum pentafluoride", "adsorbate_formula": "F5Ta", "surface": "bare Rh(111)", "series": ["Adsorption of compounds of Ta on bare Rh(111), changing the ligands", "Adsorption of TaF5 on the close-packed faces of bare metals, changing the metal"], "definition": "The energy of the slab with one adsorbate, less those of the relaxed clean slab and the free adsorbate, so that a negative one means binding. It has no zero-point, thermal or spin–orbit term.", "method": "Plane-wave PAW DFT, with a dipole correction and Gaussian smearing of 0.2 eV, extrapolated to none. r²SCAN+rVV10 relaxed the slabs at a cutoff of 570 eV with a shifted 2×2 mesh, and their energies are single points with a Γ-centred 3×3 mesh. rev-vdW-DF2 and vdW-DF2 each relaxed the lowest structure and its references again, with no search of its own (so a looser form may be lower in it) and with the slab scaled to its own lattice, at 510 eV (570 for vdW-DF2). The free adsorbate is in a box, at Γ with 0.01 eV of smearing. The DFT code's cutoffs are the middle of a smooth edge, and its single points have its search for lower electronic states. The slab's runs have no spin, though r²SCAN+rVV10 would lower the clean one's free energy at this smearing by 0.10 eV by making it magnetic, which is probably an artefact.", "slab": "The slab was cut from the bulk crystal, with 4 atomic layers. The lowest 2 are held at the bulk's places. Its cell has 64 Rh, and one adsorbate on one side, which is 1.01 per nm².", "search": "The learned potential PET-MAD with D3 and another learned potential proposed poses from 208 starts and 48 further moves. DFT took a few steps in 10 trials, and went on to relax 5. The search was for the whole molecule, and didn't look for its reactions, whose products may lie much lower. Starts were put in contact, so a barrier may lie between the gas and a structure here.", "known_errors": "Against 16 measured energies of NH₃ and small organic molecules on Cu, Ag, Au and Pt, r²SCAN+rVV10 failed our check. It missed them by 0.22 eV on average (31% of their mean), always binding too strongly, and changes between like cases by 0.22 eV (42%). The other methods' errors in the energies were 11% in rev-vdW-DF2, 34% in vdW-DF2 and 55% in RPBE (4 cases). None of those adsorbates had F or Ta. Against the RPA on its own structures, on Cu, Ru, Mo and TiN, r²SCAN+rVV10 bound molecules more strongly by 0.42 eV on average (44%, in 38 cases), and atoms and radicals by 0.45 eV (12%, in 17). rev-vdW-DF2 did so by 21% and 13%. In 70 random cases, two searches that were at least as thorough as this one differed by over 0.05 eV in five (by up to 1.2 eV, or about 50%), and in a sixth only one of them found a minimum with the molecule whole. So a lower structure is missed in a few per cent or more. In 25 cases, 1.3 to 2 times the area moved the energy by 0.02 eV on average (1%), and 0.19 at most. On ten metallic faces two more held layers moved CO's and O's energies by 0.06 eV on average (2%), and by 0.13 at most.", "notes": ["The energies count from a single molecule, but its vapour can be largely dimers or larger clusters, from which it would bind less strongly."], "adsorption_energy_eV": {"r²SCAN+rVV10": -1.17, "rev-vdW-DF2": -0.68, "vdW-DF2": -0.53}, "agreement": "The 3 functionals agree on the sign. They span 0.64 eV, or 55% of r²SCAN+rVV10's value.", "log10_of_the_desorption_rate_per_s": {"about": "Only an estimate, which takes the binding energy for the barrier. Its prefactor of 1e16 per second is assumed, and could be off by two or three powers of ten. Each 0.1 eV of error in the energy is about another, and r²SCAN+rVV10 mostly binds too strongly, so the true rate is probably higher, and may lie outside the range. A reaction may come first.", "150 °C": {"r²SCAN+rVV10": 2, "range_over_the_functionals": [2, 10]}, "300 °C": {"r²SCAN+rVV10": 6, "range_over_the_functionals": [6, 11]}}, "in_r²SCAN+rVV10": {"geometry": {"about": "A bond here is a distance within 0.4 Å of the sum of two covalent radii, or 0.3 Å with H.", "binding": "Its Ta is bonded to 1 Rh of the surface; 2 of its F are each bonded to 1 Rh of the surface.", "bonds_to_the_surface": {"adsorbate Ta (which had bonds to 5 F) to surface Rh": {"ang": [2.65], "bond_index_ICOBI": [0.57]}, "adsorbate F (which had bonds to 1 Ta) to surface Rh": {"ang": [2.19, 2.2], "bond_index_ICOBI": [0.14, 0.14]}}, "height_of_its_lowest_F_over_the_outermost_Rh_ang": 2.22, "its_most_changed_bonds_free_and_adsorbed_ang": {"Ta–F": [[1.842, 1.988], [1.877, 1.987], [1.842, 1.87], [1.842, 1.867]]}, "largest_move_in_the_slab_but_for_H_ang": {"Rh": 0.05}, "shortest_distance_to_its_periodic_images_ang": 7.16}, "parts_of_the_energy_eV": {"straining_the_slab": 0.05, "straining_the_adsorbate": 1.53, "joining_the_two_in_those_shapes": -2.75}, "rVV10's_term_within_the_whole_eV": -0.49, "bader_charges_e": {"net_on_the_adsorbate's_atoms": -0.33, "at_its_closest_bonds_before_and_after": {"adsorbate Ta (which had bonds to 5 F)": [3.2, 3.04], "adsorbate F (which had bonds to 1 Ta)": [-0.66, -0.7], "surface Rh": [-0.06, -0.38]}}, "dipole_of_the_free_adsorbate_debye": 0.01, "work_function_clean_and_covered_eV": [5.23, 6.04], "d_band_centre_of_the_clean_site_from_the_fermi_level_eV": {"Rh": -1.91}, "vibrations": {"about": "Harmonic and unscaled. The slab is fixed but for atoms bonded to the adsorbate (unless 6.5 or more times as heavy as their partner), so some modes are partly the slab's. The zero-point change is with all of it fixed. The adsorbed list has only modes with over 12% of their kinetic energy on the adsorbate, so it may lack the Rh–Ta stretching against the surface, in which mostly the slab's lighter atom moves. Modes against the surface are rough, and those under 100 cm⁻¹ aren't listed.", "free_per_cm": [738, 713, 711, 660, 649, 280, 279, 237, 204, 203, 104, 102], "adsorbed_per_cm": [671, 643, 639, 492, 452, 328, 305, 244, 219, 184, 172, 170, 153, 150, 146, 145, 137, 134, 134], "change_of_zero_point_energy_on_adsorption_eV": -0.01}, "structure": {"about": "In Å, from the slab's nearest atom, with z along the outward normal.", "cell_ang": [[10.714, 0.0, 0.0], [-5.357, 9.279, 0.0], [0.0, 0.0, 27.0]], "adsorbate": ["Ta -2.15 0.32 2.57", "F -2.47 -1.49 2.90", "F -3.90 0.90 2.90", "F -1.60 0.66 4.32", "F -0.24 -0.08 2.18", "F -1.58 2.19 2.18"], "nearest_atoms_of_the_slab": ["Rh 0.00 0.00 0.00", "Rh -1.37 2.36 0.00", "Rh -2.71 0.01 0.00", "Rh -1.37 -2.32 -0.05", "Rh -4.07 2.34 -0.05", "Rh -5.37 0.02 -0.04", "Rh -4.04 -2.30 -0.04", "Rh -2.71 4.67 -0.05", "Rh 1.32 -2.32 -0.05", "Rh 1.34 2.34 -0.05", "Rh 2.67 0.01 -0.05", "Rh -0.02 4.67 -0.05"]}}, "as_the_other_functionals_relaxed_it": {"rev-vdW-DF2": {"lattice_longer_by_percent": 0.6, "bond_from_its_Ta_to_Rh_ang": 2.73}, "vdW-DF2": {"lattice_longer_by_percent": 4.3, "binding": "Its Ta is bonded to 1 Rh of the surface.", "bond_from_its_Ta_to_Rh_ang": 2.87}}, "orbital_levels_from_the_vacuum_eV": {"about": "An empty level within 1.2 eV of the vacuum is left out.", "r²SCAN+rVV10": {"free_adsorbate": {"highest_filled": -10.66, "lowest_empty": -3.19}}}, "runs_below": "They are those on the slab with its adsorbate, and any that ran out of memory. The references' had like inputs, and are left out with their warnings. The first steps were stopped after six on purpose, which the DFT code can call a failure.", "run_times": ["relaxations with a learned potential, and not DFT (70 atoms): 18 s on one shared H100.", "search for poses with the learned potential PET-MAD-S 1.6.0 and D3 (70 atoms): 829 s on 16 vCPUs (AMD EPYC).", "r²SCAN+rVV10 first steps from several poses in the DFT code, 3 runs (70 atoms): 411 to 1,565 s each on 8 vCPUs (AMD EPYC, Intel Xeon).", "r²SCAN+rVV10 relaxation, 4 runs (70 atoms): 170 to 741 s each on 8 vCPUs (AMD EPYC, Intel Xeon).", "r²SCAN+rVV10 forces at displaced structures, for vibrations, in the DFT code (70 atoms): 7,460 s on 8 vCPUs (Intel Xeon).", "run in the DFT code that needed more memory: 673 s on 8 vCPUs (AMD EPYC).", "r²SCAN+rVV10 single point (70 atoms): 553 s on 16 vCPUs (Intel Xeon).", "r²SCAN+rVV10 single point (70 atoms): 1,059 s on 8 vCPUs (Intel Xeon).", "rev-vdW-DF2 relaxation (70 atoms): 671 s on 8 vCPUs (Intel Xeon).", "rev-vdW-DF2 single point (70 atoms): 174 s on 8 vCPUs (Intel Xeon).", "vdW-DF2 relaxation (70 atoms): 459 s on 8 vCPUs (Intel Xeon).", "vdW-DF2 single point (70 atoms): 629 s on 8 vCPUs (Intel Xeon)."]}